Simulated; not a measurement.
{"formula": "Zr2SeS3", "space_group": "C2/m", "property": "effective masses", "method": {"name": "r²SCAN+rVV10 without spin–orbit coupling or phonons, as the bare bands' conductivity masses, averaged over each edge's carriers at 300 K", "program": "The DFT code and BoltzTraP2 26.3.1", "known_error": "In our tests against HSE06 with spin–orbit coupling, r²SCAN's mean masses were 8% off for the electrons of 12 semiconductors and 13% off for the holes of nine, which were mostly too light."}, "notes": ["The layers lie in the bc plane.", "A carrier's mass is the harmonic mean over directions.", "The distance to the next band is the least at one k-point, among the states within 0.1 eV of the edge.", "Coordinates of k are in the reciprocal axes of the conventional cell."], "caution": "The crystal's structure or ground state is in some doubt; see the notes after the results.", "values": {"electron_mass_mₑ": 0.53, "electron_masses_by_direction_mₑ": {"at 11° from c": 0.37, "along b": 0.56, "at 11° from the normal to the bc plane": 0.84}, "electron_mass_within_layers_mₑ": 0.45, "electron_density_of_states_mass_mₑ": 1.2, "effective_density_of_conduction_states_at_300_K_per_cm3": 3.5e+19, "conduction_bottom_at": "zone-boundary point k = (0.5, 0.5, 0)", "distance_to_the_next_conduction_band_eV": 0.27, "hole_mass_mₑ": 0.66, "hole_masses_by_direction_mₑ": {"along b": 0.48, "at 16° from a": 0.75, "at 16° from the normal to the ab plane": 0.89}, "hole_mass_within_layers_mₑ": 0.62, "hole_density_of_states_mass_mₑ": 1.4, "effective_density_of_valence_states_at_300_K_per_cm3": 4.3e+19, "valence_top_at": "Γ", "distance_to_the_next_valence_band_eV": 0.0}, "structure": {"cell": {"a": 16.075, "b": 3.707, "c": 12.832, "beta": 130.54}, "sites": [["Zr", "4i", 0.2457, 0, 0.1206], ["Zr", "4i", 0.2528, 0, 0.626], ["Se", "4i", 0.1209, 0, 0.6865], ["S", "4i", 0.1314, 0, 0.1949], ["S", "4i", 0.3677, 0, 0.0549], ["S", "4i", 0.3662, 0, 0.5518]], "relaxed_in": "r²SCAN+rVV10", "starting_structure": "a calculated one from the Alexandria database"}, "ground_state": {"method": "r²SCAN+rVV10", "program": "dft", "energy_above_hull_meV_per_atom": 10, "magnetic_order": "none"}, "notes_on_the_results": {"notes": ["The remaining notes are on the crystal's structure and ground state.", "At its size, the gap in r²SCAN+rVV10 is typically 20 to 40% too narrow, by our tests, and can be under half the real one."]}, "run_times": {"this_property": ["r²SCAN+rVV10 single point with band energies, 5 runs (12 atoms, 80 k-points): from 10 s (bands at 64 k-points) to 16 s (bands at 320 k-points) on 16 vCPUs (AMD EPYC), summing to 71 s.", "r²SCAN+rVV10 single point with band energies (12 atoms, 80 k-points, bands at 1 k-point): 15 s on 4 vCPUs (AMD EPYC).", "BoltzTraP2, band interpolation and Boltzmann transport (12 atoms, 5 bands, 572 irreducible k-points): 7 s on 4 vCPUs (AMD EPYC).", "Together these used 20 vCPU-minutes."]}}